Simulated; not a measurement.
{"formula": "GaSb", "space_group": "P4_2/mnm", "property": "electronic permittivity and Born charges", "method": {"name": "HSE06 perturbation theory, with the ions held, on the structure from r²SCAN+rVV10", "program": "dft", "known_error": "In our tests of HSE06 on 19 crystals without moments, the electronic permittivity was typically 2% from the measured one, and at worst 35% too low."}, "notes": ["The indices and the reflectance, at normal incidence, hold well below the gap and above the vibrations, and the polarisability is by Clausius and Mossotti's relation. A single permittivity is a mean over directions, and the single index and the reflectance follow from the mean electronic permittivity. The principal indices are listed lowest first, and the birefringence is their spread.", "Tensors have x along a and y in the plane of a and b, and a Born tensor is that of the atom at its site's listed position, with a row for each direction of the field.", "The structure's stability wasn't tested in HSE06.", "The remaining notes are on the crystal's structure and ground state.", "With spin–orbit coupling a gap in r²SCAN+rVV10 is usually too narrow, so it needn't be nearer the real one than the gap without."], "caution": "Some of these results are doubtful; see the notes after them.", "structure": {"cell": {"a": 7.459, "c": 4.32}, "sites": [["Ga", "4f", 0.1751, 0.1751, 0], ["Sb", "4g", 0.1829, 0.8171, 0]], "relaxed_in": "r²SCAN+rVV10", "starting_structure": "a calculated one from the Alexandria database"}, "values": {"electronic_permittivity": 12.3, "refractive_index": 3.51, "principal_refractive_indices": [3.407, 3.559, 3.559], "birefringence": 0.153, "reflectance_below_the_gap": 0.31, "electronic_polarisability_Å3_per_formula_unit": 11.3, "electronic_permittivity_tensor": [[12.7, 0, 0], [0, 12.7, 0], [0, 0, 11.6]], "born_charges_e": [{"site": "Ga", "mean": 1.7, "tensor": [[1.77, 0.55, 0], [0.55, 1.77, 0], [0, 0, 1.57]]}, {"site": "Sb", "mean": -1.7, "tensor": [[-1.77, 0.2, 0], [0.2, -1.77, 0], [0, 0, -1.57]]}]}, "measured": ["Measured on GaSb (F-43m): electronic permittivity 14.4 (optical dielectric constant).", "Measured on GaSb (F-43m): electronic permittivity 14.44 (300 K, reflectance and oscillator fit).", "Measured on GaSb (zincblende, F-43m): refractive index 3.74.", "Measured on GaSb (zincblende, F-43m): refractive index 3.82 (at 1708 nm).", "Measured on GaSb (F-43m): refractive index 3.824 (at 6000 nm)."], "ground_state": {"method": "r²SCAN+rVV10", "program": "dft", "energy_above_hull_meV_per_atom": 92, "magnetic_order": "none"}, "notes_on_the_results": {"notes": ["The DFT code puts the error of ε∞ from its k-points at 0.35, or 2.8% of its mean, which is within the 5% that we allow.", "Where the gap without exact exchange is narrow or closed, as it is here, HSE06's electronic permittivity can be far off.", "Spin–orbit coupling more than halves the gap in r²SCAN+rVV10, so these values, which leave it out, may be far off.", "The remaining notes are on the crystal's structure and ground state.", "The crystal lies 92 meV per atom above another structure of this formula, one from the Materials Project in space group F-43m.", "In r²SCAN+rVV10, a gap as narrow as this crystal's is often half the real one, or less."]}, "run_times": {"this_property": ["HSE06 single point (8 atoms, 45 k-points): 15 s on 16 vCPUs (Intel Xeon).", "HSE06 DFPT permittivity and Born charges with their ground state (8 atoms, 45 k-points, 768-point k-mesh for the field's response in a reduced basis, 12-point k-mesh for the exact exchange in that response): 12 min on 32 vCPUs (AMD EPYC).", "Together these used 6.6 vCPU-hours."]}}